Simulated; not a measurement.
{"formula": "KTl2I3", "space_group": "Immm", "property": "effective masses", "method": {"name": "r²SCAN+rVV10 without spin–orbit coupling or phonons, as the bare bands' conductivity masses, averaged over each edge's carriers at 300 K", "program": "The DFT code and BoltzTraP2 26.3.1", "known_error": "Without spin–orbit coupling, masses in compounds of Tl, Pb, Bi, Po or At can be far off, and in our tests on two lead chalcogenides were about four times the measured ones or more."}, "notes": ["A carrier's mass is the harmonic mean over directions.", "The distance to the next band is the least at one k-point, among the states within 0.1 eV of the edge.", "Spin–orbit coupling on its heavy atoms can change the masses markedly.", "Coordinates of k are in the reciprocal axes of the conventional cell.", "The remaining notes are on the crystal's structure and ground state.", "Without spin–orbit coupling, the gap in r²SCAN+rVV10 of a halide of Tl or Pb is typically about 10% too narrow.", "With spin–orbit coupling a gap in r²SCAN+rVV10 is usually too narrow, so it needn't be nearer the real one than the gap without."], "structure": {"cell": {"a": 4.922, "b": 6.966, "c": 14.838}, "sites": [["K", "2a", 0, 0, 0], ["Tl", "4i", 0, 0, 0.3333], ["I", "2d", 0.5, 0, 0.5], ["I", "4j", 0.5, 0, 0.1659]], "relaxed_in": "r²SCAN+rVV10", "starting_structure": "a calculated one from the Alexandria database"}, "values": {"electron_mass_mₑ": 0.46, "electron_masses_by_direction_mₑ": {"along b": 0.31, "along a": 0.5, "along c": 0.78}, "electron_density_of_states_mass_mₑ": 1.2, "effective_density_of_conduction_states_at_300_K_per_cm3": 3.2e+19, "conduction_bottom_at": "zone-boundary point k = (0, 0.5, 0.5)", "distance_to_the_next_conduction_band_eV": 0.2, "hole_mass_mₑ": 0.68, "hole_masses_by_direction_mₑ": {"along b": 0.37, "along a": 1.1, "along c": 1.2}, "hole_density_of_states_mass_mₑ": 1.1, "effective_density_of_valence_states_at_300_K_per_cm3": 3.1e+19, "valence_top_at": "near k = (0, 0.56, 0)", "distance_to_the_next_valence_band_eV": 0.35}, "ground_state": {"method": "r²SCAN+rVV10", "program": "dft", "energy_above_hull_meV_per_atom": 15, "magnetic_order": "none"}, "run_times": {"this_property": ["r²SCAN+rVV10 single point with band energies (6 atoms, 48 k-points, bands at 42 k-points): 7 s on 4 vCPUs (AMD EPYC).", "r²SCAN+rVV10 single point with band energies, 5 runs (6 atoms, 48 k-points): from 6 s (bands at 172 k-points) to 12 s (bands at 320 k-points) on 16 vCPUs, summing to 46 s.", "BoltzTraP2, band interpolation and Boltzmann transport (6 atoms, 4 bands, 706 irreducible k-points): 24 s on 4 vCPUs (AMD EPYC).", "Together these used 14 vCPU-minutes."]}}